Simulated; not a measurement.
{"what": "Modifying a surface, as before an etch: O replaced by 2 Cl, on bare rutile TiO₂(110)", "coverage": "1 exchange in the cell, which is 0.9 per nm², or 1/6 for each (1×1) cell of the unreconstructed face", "series": "The coverage changes, through 1, 2, 3, 4, 6 and 9 in the cell.", "method": "Plane-wave PAW DFT in our DFT code, with a smooth cutoff centred on 570 eV, a Γ-centred 2×2 mesh, a dipole correction, and Gaussian smearing of 0.02 eV, extrapolated to zero. Slabs and gases were relaxed in r²SCAN+rVV10. RPBE, rev-vdW-DF2 and HSE06 are single points on the r²SCAN+rVV10 structures and lattice, and of those only rev-vdW-DF2 has dispersion. The cell keeps the untreated lattice, so a modified layer can be strained. Energies have no zero-point, thermal or spin–orbit terms, and none is a barrier. Each slab's energy had a search for lower electronic states, spin-polarised ones included (a lighter one in HSE06). Each gas is the lowest of a few shapes, in each functional's own lowest spin, which needn't be the measured ground state.", "starting_surface": "Ti₃₆H₁₂O₇₈, over 114.8 Å². The slab was cut from the bulk crystal, with 3 trilayers, of which the lowest is held. Its back has split water, which stands in for the crystal below. Binding on this face swings with the number of layers. On the bare slab, split water is bound about 0.1 eV (8%) more strongly than the mean for six and seven layers, and NH₃ within 2% of it. The slab's highest filled level lies in its lower half, about 0.3 eV inside the upper half's gap.", "search": "Basin hopping with short anneals, on the learned potentials PET-MAD-XS and PET-MAD-S (1.6), which have no spin, tried 5,763 structures, with the added atoms on the surface, in its bonds and beneath it. The lowest structures with other added elements were also tried here, first on a learned potential. The surface's own atoms could move, but none was added or lost beyond the exchange, which fixes only the net composition. A structure didn't count if a molecule had come off, if two like added atoms had bonded, if one lay among the held atoms, or if it stood over 6 Å above the starting top. DFT calculated 7 of them and relaxed 2, with PET-MAD-S choosing the optimiser's steps. The lowest in this cell needn't be the real surface's form, nor one that it can reach.", "known_errors": "This surface's values haven't been checked against measurements. On elemental metals, r²SCAN+rVV10 overbound 14 measured adatoms by a mean 12% of their bonds (0.41 eV), and RPBE erred by 5%. Against nine measured enthalpies of reactions among main-group gases, the bare electronic energies were off by a mean 2% (0.16 eV) in r²SCAN+rVV10, 8% in RPBE, 5% in rev-vdW-DF2 and 2% in HSE06. Against four of tungsten's fluorides, which also lack spin–orbit coupling, r²SCAN+rVV10 overbound by a mean 7% (0.9 eV). Removal energies haven't been checked against measurements, and aren't etch rates. They can jump by several eV between coverages, with how well the hole heals. Of about 1,600 whose remaining atoms another calculation also reached, a fifth were over 10% lower with the rest in its lowest known form. RPBE's removal energies can be far below the others'. In one test each on Si, TiN and HfO₂, relaxing the slabs in RPBE at its own volume raised them by 1, 5 and 19% (up to 0.65 eV), which closed under a fifth of that difference. A second search, twice as hard and from another seed, ended over 0.05 eV a cell above or below the first in 3 of 78 plain overlayers, and in 33 of 76 rebuilt layers. Those 33 differed by a median 3% of the mean reaction energy (0.04 eV), and four by over 10%. On the same structures and one k-point, VASP differed from our DFT code by a mean 0.7% in both 173 reaction energies (0.01 eV) and 100 removal energies (0.03 eV). Lower structures can still have been missed. A rebuilt layer's shift of levels depends on the structure that its search ended in, which all the methods share. In 76 such layers a second search moved it by a mean 22% (0.24 eV) in r²SCAN+rVV10, and by up to 2 eV, with a change of sign. It moved 78 plain overlayers' shifts by a mean 4%, and seven of those by 0.05 to 0.5 eV.", "lowest_structure_in_r²SCAN+rVV10": "Back bonds broken in the cell, besides those of the atoms that were exchanged: 1. Added atoms that lie beneath a neighbour: 0.", "reaction_energies_eV (negative is downhill)": [{"reaction": "O(surface) + 2 HCl(g) → 2 Cl(surface) + H₂O(g)", "mean_from_the_starting_surface": {"r²SCAN+rVV10": -1.35, "RPBE": -0.58, "rev-vdW-DF2": -1.17, "HSE06": -1.04}, "methods_on_its_sign": "they agree"}, {"reaction": "O(surface) + Cl₂(g) → 2 Cl(surface) + 1/2 O₂(g)", "mean_from_the_starting_surface": {"r²SCAN+rVV10": -0.79, "RPBE": -0.03, "rev-vdW-DF2": -0.47, "HSE06": -0.38}, "methods_on_its_sign": "too near zero to tell"}], "the_modified_layer": {"about": "All in r²SCAN+rVV10, as means over each group. For the surface's own atoms, two numbers are the values before and after the modification. Bonds are judged by distance. A back bond joins two of the starting surface's atoms, other than H and terminal groups, and counts as broken once it's 25% longer or another atom has gone into it. ICOHP (more negative for a stronger covalent bond, and not a bond energy) and the bond order ICOBI come from our DFT code's own, still provisional projection, and compare only between bonds of the same elements. Bader's charges are left out where their basins are in doubt. Löwdin's depend on the projection, and show only trends.", "added_atoms": [{"atoms": "1 Cl, bonded to 2 Ti", "height_over_those_Å": 1.82, "Bader_charge_e": -0.63, "Löwdin_charge_e": -0.34, "Cl–Ti": {"length_Å": 2.455, "ICOHP_eV": -2.67, "ICOBI": 0.44}}, {"atoms": "1 Cl, bonded to 1 Ti", "height_over_those_Å": 2.2, "Bader_charge_e": -0.5, "Löwdin_charge_e": -0.24, "Cl–Ti": {"length_Å": 2.205, "ICOHP_eV": -5.01, "ICOBI": 1.08}}], "lowest_and_highest_added_atom_over_the_starting_top_Å": [0.61, 1.26], "mean_distance_to_the_nearest_like_added_atom_Å": {"Cl": 4.38}, "the_surface's_atoms": [{"atoms": "3 Ti, bonded to 1 Cl of the added atoms", "rise_Å": 0.07, "Bader_charge_e": [2.33, 2.31], "change_of_Löwdin_charge_e": -0.06, "back_bonds_an_atom": {"before": 5.7, "kept": 4.7, "broken": 0.3, "lost_in_the_exchange": 0.7}, "kept_back_bonds": {"to": "O", "length_Å": [1.991, 1.954], "ICOHP_eV": [-3.94, -4.34], "ICOBI": [0.578, 0.654]}}], "broken_back_bonds_in_the_cell": 1}, "levels_eV": {"about": "The edges are the highest filled and lowest empty levels on the mesh, from the vacuum over the top face. The whole slab's are often states of its untreated back, so the upper half's take only levels with a third or more of their weight above about the starting slab's middle, and can jump by 1 eV or more as a level crosses that share. They are a thin slab's, which may be surface states, and aren't the bulk's ionisation energy or electron affinity.", "edges": {"r²SCAN+rVV10": {"before": {"whole_slab": [-7.53, -5.29], "upper_half": [-7.93, -5.29]}, "after": {"whole_slab": [-7.91, -5.64], "upper_half": [-8.13, -5.62]}}, "HSE06": {"before": {"whole_slab": [-8.27, -4.87], "upper_half": [-8.65, -4.87]}, "after": {"whole_slab": [-8.65, -5.22], "upper_half": [-8.84, -5.21]}}}, "rise_of_the_vacuum_level_over_the_held_atoms'_potential": {"r²SCAN+rVV10": 0.41, "RPBE": 0.43, "rev-vdW-DF2": 0.37, "HSE06": 0.41}}, "other_structures": {"others_that_r²SCAN+rVV10_relaxed_to_within_0.01_to_0.2_eV_a_cell": 1}, "structure": {"about": "Relaxed in r²SCAN+rVV10, in Cartesian Å, and without its 84 deepest atoms.", "cell": [[10.972, 0.0, 0.0], [3.312, 10.46, 0.0], [0.0, 0.0, 30.0]], "added": ["Cl 7.16 5.18 13.34", "Cl 6.69 0.87 12.69"], "others": ["O 11.48 4.37 12.08", "O 2.86 6.09 12.08", "O 5.23 7.81 12.07", "O 7.59 9.56 12.04", "O 9.09 2.64 12.03", "Ti 7.15 5.23 11.14", "Ti 1.69 5.23 11.00", "Ti 10.33 3.52 11.00", "Ti 4.03 6.95 11.00", "Ti 6.37 8.67 11.00", "O 11.46 1.85 10.96", "O 2.85 8.60 10.96", "O 2.88 3.58 10.95", "O 11.45 6.86 10.95", "O 5.23 10.33 10.95", "O 9.07 0.12 10.93", "O 9.99 8.84 10.93", "O 4.32 1.60 10.92", "O 5.22 5.31 10.92", "O 7.63 7.09 10.91", "O 9.11 5.12 10.90", "O 6.69 3.32 10.88", "Ti 8.68 10.35 10.88", "Ti 8.02 1.83 10.86", "Ti 3.33 10.44 10.63", "Ti 2.40 1.75 10.62", "Ti 11.90 8.73 10.62", "Ti 9.53 6.95 10.62", "Ti 4.80 3.46 10.62", "O 6.70 0.84 9.58", "O 2.85 6.09 9.53", "O 11.47 4.34 9.53", "O 5.23 7.85 9.52", "O 7.62 9.58 9.52", "O 9.09 2.59 9.51", "O 7.16 5.23 8.84", "O 3.33 10.45 8.84", "O 11.92 8.71 8.83", "O 2.39 1.74 8.83", "O 4.76 3.47 8.83", "O 9.55 6.97 8.82"]}, "run_times": ["r²SCAN+rVV10 relaxation of the starting surface in our DFT code, with other functionals' single points (126 atoms): 2,396 s on 16 vCPUs (Intel Xeon).", "r²SCAN+rVV10 relaxations of a gas in our DFT code, with other functionals' single points, 4 runs (2 to 3 atoms): 93 to 800 s each on 8 vCPUs (AMD EPYC).", "relaxations with the treatment undone, on the learned potential PET-MAD-S (1.6): 161 s on 16 vCPUs (AMD EPYC).", "HSE06 single points in our DFT code, from r²SCAN+rVV10's states, 2 runs (126 to 127 atoms): 1,237 to 1,658 s each on 32 vCPUs (AMD EPYC 9755, Intel Xeon).", "basin hopping on the learned potentials PET-MAD-XS and PET-MAD-S (1.6), 2 runs (127 atoms): 1,390 to 1,743 s each on 16 vCPUs (AMD EPYC).", "r²SCAN+rVV10 relaxations of a coverage's candidates in our DFT code, with other functionals' single points (127 atoms): 1,098 s on 16 vCPUs (AMD EPYC).", "relaxations with a learned potential, and not DFT (127 atoms): 2 s on one shared H100.", "a look for atoms to remove, on the learned potential PET-MAD-S (1.6): 1 s on 16 vCPUs (AMD EPYC)."]}